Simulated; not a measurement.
{"formula": "MgCd2S3", "space_group": "Imm2", "property": "band gap", "method": {"name": "HSE06, without phonons or spin–orbit coupling, but for the values that name the coupling", "program": "dft", "known_error": "In our tests on 150 semiconductors to which it gave 1 to 4 eV, HSE06 missed the measured gap by 0.3 eV on average, and was up to about 1 eV too narrow in ionic ones."}, "values": {"band_gap_eV": 2.78, "gap_type": "direct", "valence_top_at": "Γ", "conduction_bottom_at": "Γ", "least_direct_gap_eV": 2.78, "band_gap_with_spin_orbit_eV": 2.77}, "structure": {"cell": {"a": 4.108, "b": 12.31, "c": 5.798}, "sites": [["Mg", "2a", 0, 0, 0], ["Cd", "4d", 0, 0.3347, 0.003], ["S", "2b", 0, 0.5, 0.2675], ["S", "4d", 0, 0.162, 0.2444]], "relaxed_in": "r²SCAN", "starting_structure": "a calculated one from the Alexandria database"}, "ground_state": {"method": "r²SCAN", "program": "dft", "energy_above_hull_meV_per_atom": 12, "band_gap_eV": 2.24, "magnetic_order": "none"}, "notes_on_the_results": {"notes": ["The gap with spin–orbit coupling is HSE06's, less the 0.01 eV that the coupling takes from the gap in r²SCAN on this structure."]}, "run_times": {"this_property": ["HSE06 single point (6 atoms, 72 k-points): 14 s on 16 vCPUs (AMD EPYC).", "r²SCAN+SOC single point with band energies (6 atoms, 64 k-points, with a search for the band edges): 46 s on 16 vCPUs (AMD EPYC).", "Together these used 16 vCPU-minutes.", "Of these, the runs added for a study of the band edges with spin–orbit coupling used 12 vCPU-minutes."]}}